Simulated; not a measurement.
{"formula": "Mg5CoO6", "space_group": "C2/m", "property": "relaxed structure and formation energy", "method": {"name": "r²SCAN+U (U = 2.3 eV on Co)", "program": "dft", "known_error": "On oxides and halides with a U in our tests, it missed measured formation enthalpies by 0.03 eV per atom and volumes by 1% on average. Its competing phases and elements may have used any of our builds. Put on one zero, their energies agreed within 0.13 meV per atom in nine of ten, but about one magnetic run in fifty ended in another state."}, "notes": ["A learned potential took the relaxation's first steps, and DFT finished it. No distortion of lower symmetry was looked for, except any that an order of spins or orbitals brings, so the crystal may be unstable against one.", "The hull is built from a list of measured and predicted phases of these elements, in the same method. Most of those were relaxed by a learned potential and then loosely by DFT, which in a few left the potential's cell as it was.", "The energies of the metals with a U, and of O₂, F₂ and Cl₂, each have a shift that is fitted to measured formation enthalpies.", "A label such as Mg1 counts that element's sites, in the structure's order.", "The formation energy is relative to hcp Mg, Co's fitted energy and O₂'s fitted energy.", "Our list of phases has no other structure of this formula, so none was compared.", "Its gap is called direct or indirect in the zone of the magnetic cell, which is twice as large as the crystal's primitive cell and folds its bands.", "In our tests on oxides, the gap in r²SCAN with a U missed measured ones by 0.5 eV on average, and was about as often too wide as too narrow.", "r²SCAN+U can choose the wrong magnetic order, or give one to a crystal that really has none."], "caution": "Some of these results are doubtful; see the notes after them.", "structure": {"cell": {"a": 5.159, "b": 8.944, "c": 5.165, "beta": 109.53}, "sites": [["Mg", "2a", 0, 0, 0], ["Mg", "4g", 0, 0.3346, 0], ["Mg", "4h", 0, 0.1674, 0.5], ["Co", "2d", 0, 0.5, 0.5], ["O", "4i", 0.2467, 0, 0.7537], ["O", "8j", 0.2473, 0.1688, 0.2478]], "relaxed_in": "r²SCAN+U (U = 2.3 eV on Co)", "before_relaxation": {"source": "a calculated one from the Alexandria database", "space_group": "C2/m", "cell": {"a": 5.217, "b": 9.039, "c": 5.219, "beta": 109.5}, "sites": [["Mg", "2a", 0, 0, 0], ["Mg", "4g", 0, 0.335, 0], ["Mg", "4h", 0, 0.1675, 0.5], ["Co", "2d", 0, 0.5, 0.5], ["O", "4i", 0.247, 0, 0.7528], ["O", "8j", 0.2475, 0.1684, 0.248]]}}, "values": {"formation_energy_eV_per_atom": -2.745, "energy_above_hull_meV_per_atom": 2, "band_gap_eV": 3.44, "gap_is_direct": false, "least_direct_gap_eV": 3.47, "density_g_per_cm3": 4.09, "volume_Å3_per_atom": 9.36, "magnetic_order": "antiferromagnetic", "kind_of_order_is_decided_in_this_method": true, "net_moment_μB_per_formula_unit": 0.0, "dimensions_of_bonding": 3, "is_polar": false, "nearest_neighbours_Å": {"Mg–O": 2.08, "Co–O": 2.13}, "neighbours": {"Mg1": "6 O (2 at 2.08 and 4 at 2.11 Å) [MgO₆ octahedron]", "Mg2": "6 O (2 at 2.09, 2 at 2.10 and 2 at 2.11 Å) [MgO₆ octahedron]", "Mg3": "6 O (2 at 2.10 and 4 at 2.11 Å) [MgO₆ octahedron]", "Co": "6 O (4 at 2.13 and 2 at 2.14 Å) [CoO₆ octahedron]", "O1": "5 Mg (1 at 2.08, 2 at 2.10 and 2 at 2.11 Å) and 1 Co at 2.14 Å", "O2": "5 Mg (1 at 2.09, 1 at 2.10 and 3 at 2.11 Å) and 1 Co at 2.13 Å"}, "shortest_distances_of_other_pairs_Å": {"Mg–Mg": 2.96, "Mg–Co": 2.98}, "lowest_mixture_of_other_formulas": [{"formula": "Mg3CoO4", "space_group": "Pm-3m", "share_of_atoms": 0.667, "formation_energy_eV_per_atom": -2.597, "structure_is_from": "the Materials Project"}, {"formula": "MgO", "space_group": "Fm-3m", "share_of_atoms": 0.333, "formation_energy_eV_per_atom": -3.047, "structure_is_from": "the Materials Project"}], "energy_above_that_mixture_meV_per_atom": 2}, "notes_on_the_results": {"notes": ["The lowest orders that were compared lie within 1 meV per magnetic atom of each other, so in this method the crystal would order only below about 10 K, if at all, unless other pairs of spins couple more strongly.", "Through their 6 O, Mg1 and Mg2 each share edges with 10 Mg and 2 Co, and corners with 4 Mg (Mg–O–Mg 178 to 179°) and 2 Co. Through its 6 O, Mg3 shares edges with 9 Mg and 3 Co, and corners with 6 Mg (Mg–O–Mg 178 to 179°). Through its 6 O, Co shares edges with 12 Mg, and corners with 6 Mg.", "The relaxed crystal is itself among the listed phases, one from Alexandria.", "Occupations of the d shells' natural orbitals, out of 1 for each spin, with U = 2.3 eV on Co: Co, majority 1.00 × 5 and minority 0.99 × 2, 0.13 × 2, 0.05.", "The electrons with a U may settle in several states, and this is the lowest that a search found in this cell."]}, "run_times": {"relaxation_and_ground_state": ["The learned potential PET-OMat, first guess at the structure, which DFT may not use (12 atoms): 8 s on 4 vCPUs (AMD EPYC).", "r²SCAN+U single point, 13 runs: from 8 s (12 atoms, 100 k-points, spin-polarised) to 21 s (12 atoms, 84 k-points, spin-polarised) on 4 vCPUs (AMD EPYC), summing to 2.6 min.", "r²SCAN+U single point, 6 runs (spin-polarised): from 10 s (24 atoms, 48 k-points, light settings) to 51 s (24 atoms, 196 k-points) on 16 vCPUs, summing to 1.9 min.", "r²SCAN+U search for the lowest filling of the orbitals, 2 runs (spin-polarised, light settings): 10 s (24 atoms, 12 k-points) and 34 s (12 atoms, 3×3×3 k-mesh) on 4 vCPUs (AMD EPYC).", "r²SCAN+U relaxation (12 atoms, 84 k-points, spin-polarised, 5 steps): 8 s on 16 vCPUs (AMD EPYC).", "r²SCAN+U single point with band energies, 2 runs (24 atoms, 196 k-points, spin-polarised): 19 s (bands at 20 k-points) and 25 s (bands at 79 k-points) on 16 vCPUs (AMD EPYC).", "Together these used 59 vCPU-minutes."]}}